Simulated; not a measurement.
{"formula": "BaPd(IO3)4", "space_group": "P1", "property": "electronic permittivity and Born charges", "method": {"name": "HSE06 perturbation theory, with the ions held, on the structure from r²SCAN", "program": "dft", "known_error": "In our tests of HSE06 on 19 crystals without moments, the electronic permittivity was typically 2% from the measured one, and at worst 35% too low."}, "notes": ["The indices and the reflectance, at normal incidence, hold well below the gap and above the vibrations, and the polarisability is by Clausius and Mossotti's relation. A single permittivity is a mean over directions, and the single index and the reflectance follow from the mean electronic permittivity. The principal indices are listed lowest first, and the birefringence is their spread.", "Tensors have x along a and y in the plane of a and b, and a Born tensor is that of the atom at its site's listed position, with a row for each direction of the field. An element's sites are numbered in the structure's order.", "The structure's stability wasn't tested in HSE06.", "The values leave out spin–orbit coupling.", "The remaining notes are on the crystal's structure and ground state.", "In our tests on compounds of Rh, Ir, Pd, Pt or Au with oxygen or a halogen, the gap in r²SCAN was typically 30 to 50% narrower than HSE06's, which may itself be too wide."], "structure": {"cell": {"a": 5.835, "b": 7.374, "c": 8.109, "alpha": 105.35, "beta": 94.36, "gamma": 112.66}, "sites": [["Ba", "1a", 0.0008, 0.0003, 0.0003], ["Pd", "1a", 0.2191, 0.9977, 0.4747], ["I", "1a", 0.3011, 0.6928, 0.6898], ["I", "1a", 0.3075, 0.6432, 0.1739], ["I", "1a", 0.6111, 0.3441, 0.848], ["I", "1a", 0.6823, 0.308, 0.3425], ["O", "1a", 0.0326, 0.3955, 0.0943], ["O", "1a", 0.0801, 0.7809, 0.5928], ["O", "1a", 0.111, 0.7894, 0.2356], ["O", "1a", 0.1692, 0.697, 0.8862], ["O", "1a", 0.2919, 0.2109, 0.7066], ["O", "1a", 0.3401, 0.2131, 0.3528], ["O", "1a", 0.424, 0.6436, 0.3865], ["O", "1a", 0.483, 0.3109, 0.0417], ["O", "1a", 0.5765, 0.9396, 0.774], ["O", "1a", 0.6306, 0.6018, 0.8781], ["O", "1a", 0.688, 0.0639, 0.2283], ["O", "1a", 0.8121, 0.3393, 0.5637]], "relaxed_in": "r²SCAN", "starting_structure": "a measured one from the Crystallography Open Database"}, "values": {"electronic_permittivity": 3.6, "refractive_index": 1.9, "principal_refractive_indices": [1.747, 1.914, 2.02], "birefringence": 0.273, "reflectance_below_the_gap": 0.096, "electronic_polarisability_Å3_per_formula_unit": 33.7, "electronic_permittivity_tensor": [[3.06, 0.05, 0.01], [0.05, 3.67, -0.06], [0.01, -0.06, 4.07]], "born_charges_e": [{"site": "Ba", "mean": 2.95, "tensor": [[3.06, -0.09, 0.16], [0.05, 3.07, 0.35], [-0.17, 0.33, 2.71]]}, {"site": "Pd", "mean": 1.66, "tensor": [[0.3, 0.12, -0.34], [0.08, 2.22, 0.1], [-0.39, -0.08, 2.46]]}, {"site": "I1", "mean": 3.86, "tensor": [[3.18, 0.43, 0.23], [0.05, 3.59, -1.21], [-0.02, -0.46, 4.82]]}, {"site": "I2", "mean": 3.75, "tensor": [[2.78, -0.13, 0.33], [-0.59, 3.96, -0.17], [0.16, 0.55, 4.52]]}, {"site": "I3", "mean": 3.91, "tensor": [[2.52, 0.04, -0.28], [0.52, 4.28, 0.18], [-0.2, -0.39, 4.93]]}, {"site": "I4", "mean": 3.45, "tensor": [[3.12, -0.12, 0.12], [0.45, 2.71, -0.05], [0.26, -0.22, 4.53]]}, {"site": "O1", "mean": -1.77, "tensor": [[-1.55, -0.39, -0.14], [-0.68, -2.18, -0.23], [-0.57, -0.93, -1.59]]}, {"site": "O2", "mean": -1.45, "tensor": [[-0.99, 0.04, -0.09], [0.39, -1.9, 0.55], [-0.58, 0.84, -1.46]]}, {"site": "O3", "mean": -1.46, "tensor": [[-1.12, 0.28, 0.09], [0.92, -1.39, -0.53], [0.47, -0.48, -1.87]]}, {"site": "O4", "mean": -1.93, "tensor": [[-1.32, 0, 0.47], [-0.3, -1.41, 1.23], [0.69, 0.44, -3.06]]}, {"site": "O5", "mean": -1.37, "tensor": [[-0.76, 0.05, 0.14], [-0.47, -1.17, -0.72], [-0.78, -0.65, -2.17]]}, {"site": "O6", "mean": -1.41, "tensor": [[-1.48, -0.52, 0], [-0.52, -1.63, 0.42], [0.07, 0.5, -1.13]]}, {"site": "O7", "mean": -1.66, "tensor": [[-1.07, 0.29, -0.41], [0.18, -1.06, 0.57], [0.18, 0.54, -2.83]]}, {"site": "O8", "mean": -1.96, "tensor": [[-1.31, 0.08, 0.13], [-0.34, -1.54, 0.68], [0.78, 0.76, -3.04]]}, {"site": "O9", "mean": -1.59, "tensor": [[-1.4, -0.5, -0.55], [-0.1, -2.14, -0.46], [-0.34, -0.38, -1.23]]}, {"site": "O10", "mean": -1.77, "tensor": [[-1.39, 0.31, -0.09], [0.89, -2.71, -0.12], [0, -0.07, -1.22]]}, {"site": "O11", "mean": -1.53, "tensor": [[-1.41, 0.37, 0.48], [0.06, -1.65, -0.26], [0.57, -0.8, -1.52]]}, {"site": "O12", "mean": -1.68, "tensor": [[-1.15, -0.27, -0.23], [-0.58, -1.05, -0.32], [-0.14, 0.49, -2.84]]}]}, "ground_state": {"method": "r²SCAN", "program": "dft", "energy_above_hull_meV_per_atom": 0, "magnetic_order": "none"}, "run_times": {"this_property": ["HSE06 single point (18 atoms, 18 k-points): 20 s on 16 vCPUs (AMD EPYC).", "HSE06 DFPT permittivity and Born charges with their ground state (18 atoms, 18 k-points, further k-points of its own for the field's response): 2.8 min on 16 vCPUs (Intel Xeon).", "Together these used 51 vCPU-minutes."]}}